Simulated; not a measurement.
{"formula": "Ba5Ta2O10", "space_group": "Cmc2_1", "property": "second-order optical susceptibility", "method": {"name": "r²SCAN perturbation theory to third order, for the electrons at low frequency with the ions held", "program": "The DFT code, with our own scripts for the figures over directions", "known_error": "In our tests on 17 crystals with gaps over 1.5 eV in r²SCAN, a main entry was typically 15% from the one measured with infrared light and at worst 3 times it, in NaNO₂, and small entries were far rougher."}, "notes": ["The response has local fields but no excitons, and keeps r²SCAN's own gap, which is about 3.4 eV on its k-mesh, though a mesh can miss the band edges.", "d is half of χ⁽²⁾, in Voigt's notation with x, y and z along a, b and c. Symmetry, and Kleinman's at low frequency, gives the entries that aren't listed, and all change sign in the inverted crystal.", "A powder's d is Kurtz and Perry's root mean square over orientations, which ignores phase matching. The largest d is a size, without its sign.", "Miller's ratio is the powder's d over the cube of the mean linear susceptibility.", "The values leave out spin–orbit coupling.", "The remaining notes are on the crystal's structure and ground state.", "In a wide-gap oxide of Ti, V, Nb, Ta, Mo or W, the gap in r²SCAN is typically 0 to 15% below the measured edge of absorption, by our tests."], "caution": "Some of these results are doubtful; see the notes after them.", "structure": {"cell": {"a": 6.058, "b": 10.594, "c": 18.192}, "sites": [["Ba", "4a", 0, -0.0014, 0], ["Ba", "4a", 0, 0.0067, 0.2686], ["Ba", "4a", 0, 0.3138, 0.1122], ["Ba", "4a", 0, 0.3256, 0.8854], ["Ba", "4a", 0, 0.3442, 0.6567], ["Ta", "4a", 0, 0.3328, 0.4637], ["Ta", "4a", 0, 0.3434, 0.3033], ["O", "4a", 0, 0.0718, 0.1334], ["O", "4a", 0, 0.1941, 0.3734], ["O", "4a", 0, 0.475, 0.5259], ["O", "4a", 0, 0.4863, 0.7651], ["O", "8b", 0.2198, 0.4078, 0.3882], ["O", "8b", 0.2299, 0.2368, 0.5094], ["O", "8b", 0.2389, 0.2851, 0.2451]], "relaxed_in": "r²SCAN", "starting_structure": "a guess, made by putting other elements into another crystal's structure, and relaxing or resizing it with learned potentials"}, "values": {"powder_d_pm_per_V": 1.21, "largest_d_with_pump_and_harmonic_polarised_alike_pm_per_V": 1.71, "light_polarised_for_that_d": "at θ = 56° from z and φ = 90° from x", "d_pm_per_V": {"d32": 1.51, "d31": -1.34, "d33": -0.18}, "refractive_indices_for_light_polarised": {"along a": 1.958, "along b": 1.977, "along c": 2.016}, "miller_ratio_pm_per_V": 0.048}, "ground_state": {"method": "r²SCAN", "program": "dft", "energy_above_hull_meV_per_atom": 5, "magnetic_order": "none"}, "notes_on_the_results": {"notes": ["A vibration at Γ is imaginary, at 74i cm⁻¹, so in r²SCAN the crystal would distort, unless zero-point motion or heat holds it. The values are for the structure as it stands."]}, "run_times": {"this_property": ["r²SCAN DFPT Raman tensors and χ⁽²⁾ with their ground state (34 atoms, 9 k-points, 32-point k-mesh for the density and further k-points of its own for the field's response): 3.8 min on 16 vCPUs (AMD EPYC)."]}}